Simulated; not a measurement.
{"material": "amorphous B₂O₃ on monolayer WSe₂", "family": "amorphous insulators on monolayer channels", "design": {"channel": "WSe2", "host": "B", "guest": null, "share": 0.3, "nitrogen": 0}, "what": "one periodic stack of amorphous B₂O₃ and monolayer WSe₂, with two interfaces", "formula": "W12B62H8O97Se24", "method": "A stack is periodic, with one perfect trigonal prismatic sheet of 12 formula units between the two faces of a film of the insulator. The film was melted and quenched alone by the learned potential PET-MAD, with every mass set to 25 u, and four hydrogens on each face, which extra anions balance (two H₂O in an oxide). Restraints kept it within 21 Å, the anions apart, and each hydrogen on an anion near its face. That potential, with D3's dispersion, laid the sheet on the film and set the stack's height. Then r²SCAN+rVV10 relaxed its atoms for up to about eight steps at Γ, and r²SCAN at one other k-point lined up the sheet and the film's middle by the potentials at their atoms. The insulator's edges are medians over 6 cells of the glass alone, which PET-MAD quenched and r²SCAN relaxed. They are from PBE0 with 1/ε∞ of exact exchange, in one snapshot of PET-MAD's zero-point and 300 K vibrations. The sheet is cut from the 2H crystal, as r²SCAN+rVV10 relaxes that. Its edges are the free sheet's in HSE06, each moved as spin–orbit coupling moves r²SCAN's. The code is our DFT code, but for the crystal, the spin–orbit shifts and the glass's ε∞, which are VASP's.", "check_against_measurements": {"summary": "This method failed its check, against 20 barriers for holes by photoemission on MoS₂ and WS₂ of one or more layers. A change of insulator was 1.31 eV off (root mean square), where 0.5 was allowed and predicting no change gives 1.28. The values were 1.0 eV off, and the worst, one each of TiO₂ and ZnO, 2.5 eV. Three changes of channel on silica were 0.95 eV off, against 0.57. Six conduction edges by internal photoemission were from 0.4 eV too low to 1.4 eV too high. These figures are from before hydrogen was tethered to the anions in the melt. The channel's gap, which the barrier for electrons subtracts, is unchecked, as are the density, the permittivity and the bonds.", "properties": {}}, "caveats": ["The barriers rest on the dipoles of the film's faces, which the potential and the assumed amount of hydrogen set, and the standard errors leave that out. The potential feels no long-range field, and nothing keeps a film unpolarised. So a stack's barriers are for the film's middle, between faces whose own can differ by 2 eV. An insulator that is grown on a sheet may meet it quite differently, and its screening of the sheet's gap isn't included.", "A stack has a gap if r²SCAN gives it over 0.3 eV at its one k-point. The others are averaged in, and the mean is unsound if they are the majority.", "By our own rule, a cell is partly crystallised if its cations' strongest Bragg peak is over half a perfect crystal's. Glassy ones have 0.15 to 0.4 of it, and some lie between.", "The hybrid's gaps of these glasses can miss those of real films by about 2 eV either way. Silica's is 9.9 eV against a measured 8.9 (Afanas'ev and Stesmans, 2000).", "The quick quench leaves defects in some films, such as molecules of water, or silicon with under four anions."], "this_stack": {"electron_barrier_ev": 1.581, "hole_barrier_ev": 7.04, "r2scan_gap_at_one_k_point_ev": 2.23}, "mean_of_all_stacks": {"electron_barrier_ev": 2.712, "hole_barrier_ev": 5.909, "percent_with_a_gap": 100.0}, "partly_crystallised": false, "strongest_bragg_peak_of_the_cations": 0.125, "closest_pair_across_without_hydrogen": {"atoms": "Se–O", "angstrom": 2.96}, "hydrogens_on_no_anion": 0, "quench_ps": 14.7, "structure_from_learned_potential": {"lattice_angstrom": [[11.424, 0.0, 0.0], [-5.712, 9.894, 0.0], [0.0, 0.0, 27.697]], "sites_fractional": [["W", 0.179, 0.6797, 0.0624], ["Se", 0.8446, 0.347, 0.004], ["Se", 0.8469, 0.3464, 0.1227], ["W", 0.3457, 0.013, 0.0636], ["Se", 0.0111, 0.6792, 0.0027], ["Se", 0.0143, 0.6803, 0.1227], ["W", 0.1771, 0.1789, 0.0635], ["Se", 0.8449, 0.8456, 0.0031], ["Se", 0.8456, 0.8467, 0.1235], ["W", 0.3445, 0.5135, 0.0634], ["Se", 0.012, 0.1795, 0.0028], ["Se", 0.0115, 0.1804, 0.1232], ["W", 0.5125, 0.8469, 0.0632], ["Se", 0.1788, 0.5127, 0.0023], ["Se", 0.1782, 0.5136, 0.1227], ["W", 0.5123, 0.3467, 0.0641], ["Se", 0.1788, 0.0129, 0.0035], ["Se", 0.1781, 0.0125, 0.1234], ["W", 0.6787, 0.6796, 0.0637], ["Se", 0.3455, 0.3458, 0.004], ["Se", 0.3434, 0.3465, 0.1236], ["W", 0.8453, 0.0129, 0.0631], ["Se", 0.5123, 0.6797, 0.0036], ["Se", 0.5114, 0.6799, 0.1235], ["W", 0.6782, 0.1796, 0.0637], ["Se", 0.3466, 0.8473, 0.003], ["Se", 0.3447, 0.8451, 0.1231], ["W", 0.8452, 0.5138, 0.0637], ["Se", 0.5125, 0.1807, 0.004], ["Se", 0.5118, 0.1795, 0.124], ["W", 0.0115, 0.8457, 0.0632], ["Se", 0.6781, 0.5126, 0.0037], ["Se", 0.6787, 0.5133, 0.1241], ["W", 0.0129, 0.3468, 0.063], ["Se", 0.6788, 0.0139, 0.0031], ["Se", 0.679, 0.0131, 0.1236], ["O", 0.1061, 0.9141, 0.5798], ["B", 0.2855, 0.7234, 0.337], ["O", 0.3137, 0.1146, 0.5906], ["B", 0.9111, 0.0712, 0.821], ["B", 0.1612, 0.6373, 0.4151], ["O", 0.9103, 0.9535, 0.818], ["O", 0.8513, 0.1202, 0.6613], ["O", 0.6595, 0.5264, 0.777], ["B", 0.8453, 0.0981, 0.3831], ["B", 0.664, 0.8716, 0.4182], ["O", 0.9708, 0.2095, 0.482], ["O", 0.6825, 0.1747, 0.7498], ["O", 0.6656, 0.5542, 0.8789], ["O", 0.6361, 0.9844, 0.3231], ["O", 0.5312, 0.9027, 0.6697], ["O", 0.4888, 0.072, 0.3102], ["O", 0.7619, 0.2005, 0.4678], ["O", 0.4169, 0.7935, 0.3206], ["B", 0.8354, 0.5719, 0.5995], ["B", 0.9337, 0.4154, 0.5886], ["O", 0.8854, 0.1135, 0.864], ["O", 0.22, 0.6875, 0.4598], ["O", 0.7833, 0.4109, 0.3105], ["O", 0.6157, 0.994, 0.8054], ["B", 0.8219, 0.5044, 0.3406], ["O", 0.0597, 0.4908, 0.5714], ["B", 0.5163, 0.7639, 0.483], ["O", 0.2608, 0.0174, 0.5137], ["O", 0.4069, 0.8713, 0.761], ["B", 0.4651, 0.2876, 0.832], ["O", 0.92, 0.7023, 0.5943], ["O", 0.0779, 0.3675, 0.8047], ["B", 0.7361, 0.6918, 0.8725], ["O", 0.5052, 0.8242, 0.8913], ["O", 0.6019, 0.384, 0.4626], ["B", 0.9453, 0.8607, 0.8293], ["B", 0.1076, 0.903, 0.7642], ["B", 0.0107, 0.9947, 0.6986], ["O", 0.2425, 0.5675, 0.8422], ["O", 0.3649, 0.1573, 0.8355], ["O", 0.566, 0.2831, 0.2709], ["B", 0.8477, 0.2101, 0.8654], ["O", 0.9424, 0.1055, 0.3525], ["O", 0.4383, 0.37, 0.8036], ["O", 0.7732, 0.0586, 0.5272], ["O", 0.1285, 0.3639, 0.2073], ["O", 0.4294, 0.0328, 0.6378], ["O", 0.7668, 0.2177, 0.8299], ["B", 0.8934, 0.4885, 0.2264], ["O", 0.3398, 0.1568, 0.2945], ["B", 0.3581, 0.0457, 0.857], ["B", 0.5425, 0.4178, 0.4974], ["O", 0.3153, 0.7878, 0.659], ["B", 0.6882, 0.1282, 0.7951], ["B", 0.4655, 0.1715, 0.2918], ["B", 0.8376, 0.2246, 0.6442], ["O", 0.621, 0.4873, 0.5382], ["O", 0.8821, 0.5651, 0.7693], ["O", 0.5701, 0.8128, 0.382], ["B", 0.2024, 0.8412, 0.2866], ["B", 0.2874, 0.3536, 0.5088], ["O", 0.2549, 0.6554, 0.3795], ["O", 0.4162, 0.6676, 0.7015], ["O", 0.1893, 0.7297, 0.3099], ["O", 0.9692, 0.2991, 0.2728], ["B", 0.2412, 0.9759, 0.4667], ["B", 0.7936, 0.256, 0.7225], ["O", 0.4635, 0.6527, 0.5122], ["O", 0.2856, 0.6565, 0.5542], ["O", 0.8329, 0.5549, 0.4526], ["O", 0.7416, 0.3444, 0.4118], ["O", 0.4563, 0.8403, 0.4745], ["O", 0.01, 0.768, 0.4283], ["O", 0.6751, 0.7664, 0.8804], ["B", 0.2181, 0.0612, 0.3126], ["B", 0.322, 0.9095, 0.7817], ["O", 0.2344, 0.8608, 0.2387], ["O", 0.8674, 0.7505, 0.8574], ["B", 0.2361, 0.1912, 0.6773], ["B", 0.4246, 0.9204, 0.6533], ["O", 0.8221, 0.4861, 0.8516], ["O", 0.4107, 0.3762, 0.4943], ["O", 0.8939, 0.9406, 0.6728], ["O", 0.3724, 0.0419, 0.9055], ["B", 0.0479, 0.8941, 0.4144], ["O", 0.0127, 0.4892, 0.2228], ["B", 0.6629, 0.5086, 0.6688], ["O", 0.3374, 0.9384, 0.8297], ["B", 0.5395, 0.8623, 0.3423], ["B", 0.778, 0.2506, 0.4217], ["B", 0.9767, 0.2798, 0.7752], ["B", 0.3473, 0.0878, 0.6351], ["B", 0.1165, 0.494, 0.8223], ["O", 0.4432, 0.5952, 0.8794], ["O", 0.1064, 0.1298, 0.6917], ["O", 0.4592, 0.4436, 0.6014], ["O", 0.8608, 0.6062, 0.3674], ["O", 0.4678, 0.5506, 0.7574], ["B", 0.1552, 0.6225, 0.5628], ["B", 0.5243, 0.8846, 0.7789], ["O", 0.1585, 0.999, 0.4375], ["B", 0.6925, 0.4602, 0.8595], ["B", 0.42, 0.7744, 0.6791], ["O", 0.7709, 0.3715, 0.2263], ["B", 0.0531, 0.7788, 0.5782], ["O", 0.0595, 0.8681, 0.8103], ["O", 0.262, 0.4485, 0.5283], ["B", 0.9382, 0.6283, 0.4171], ["O", 0.2353, 0.3957, 0.8917], ["B", 0.9118, 0.5328, 0.814], ["O", 0.8923, 0.2845, 0.6009], ["O", 0.842, 0.4602, 0.5941], ["O", 0.7144, 0.1903, 0.2808], ["O", 0.9006, 0.6123, 0.2282], ["O", 0.9314, 0.1435, 0.779], ["B", 0.8498, 0.0078, 0.6436], ["O", 0.2962, 0.3238, 0.6623], ["O", 0.6955, 0.5385, 0.6181], ["B", 0.834, 0.1531, 0.4914], ["B", 0.7671, 0.5487, 0.7494], ["O", 0.0276, 0.5747, 0.408], ["O", 0.0286, 0.9126, 0.7293], ["O", 0.8943, 0.3027, 0.9012], ["B", 0.307, 0.5201, 0.8709], ["B", 0.4801, 0.6695, 0.7436], ["B", 0.584, 0.4881, 0.5831], ["B", 0.7294, 0.4309, 0.4443], ["O", 0.8011, 0.9598, 0.5986], ["B", 0.0189, 0.043, 0.3558], ["B", 0.8525, 0.0337, 0.5575], ["O", 0.5516, 0.7823, 0.7718], ["O", 0.0375, 0.5516, 0.8206], ["B", 0.4254, 0.3998, 0.6485], ["O", 0.5311, 0.4332, 0.6805], ["B", 0.5223, 0.4836, 0.7789], ["O", 0.2279, 0.9123, 0.7524], ["O", 0.7668, 0.5566, 0.6992], ["B", 0.0451, 0.3881, 0.2294], ["O", 0.1743, 0.9263, 0.3128], ["B", 0.2258, 0.0142, 0.5597], ["B", 0.613, 0.0819, 0.3043], ["B", 0.7015, 0.3104, 0.2697], ["O", 0.9877, 0.0855, 0.5478], ["O", 0.1291, 0.7266, 0.5626], ["B", 0.3362, 0.5852, 0.5315], ["O", 0.3164, 0.9231, 0.4491], ["B", 0.331, 0.8156, 0.4624], ["O", 0.9787, 0.9289, 0.3822], ["O", 0.5878, 0.3305, 0.8536], ["O", 0.7791, 0.9924, 0.4146], ["O", 0.8261, 0.2071, 0.3846], ["O", 0.1814, 0.2269, 0.5031], ["B", 0.0473, 0.1762, 0.5109], ["O", 0.7789, 0.2758, 0.6745], ["O", 0.6368, 0.8021, 0.461], ["O", 0.3105, 0.126, 0.6762], ["B", 0.5397, 0.7274, 0.8834], ["O", 0.9221, 0.3244, 0.7412], ["O", 0.1352, 0.1061, 0.3292], ["H", 0.0029, 0.24, 0.2826], ["H", 0.2349, 0.9395, 0.2262], ["H", 0.8657, 0.25, 0.2773], ["H", 0.811, 0.5999, 0.2293], ["H", 0.2908, 0.3756, 0.9124], ["H", 0.866, 0.3686, 0.8959], ["H", 0.3677, 0.9586, 0.9155], ["H", 0.5835, 0.9131, 0.8886]]}, "structure_after_r2scan": {"lattice_angstrom": [[11.424, 0.0, 0.0], [-5.712, 9.894, 0.0], [0.0, 0.0, 27.697]], "sites_fractional": [["W", 0.2055, 0.7097, 0.0644], ["Se", 0.8726, 0.3794, 0.0053], ["Se", 0.8732, 0.3761, 0.1244], ["W", 0.3728, 0.0449, 0.0646], ["Se", 0.0386, 0.7105, 0.0044], ["Se", 0.0405, 0.711, 0.1252], ["W", 0.2044, 0.2099, 0.0651], ["Se", 0.8725, 0.8765, 0.0043], ["Se", 0.8726, 0.8781, 0.125], ["W", 0.3714, 0.5441, 0.0649], ["Se", 0.0397, 0.2106, 0.004], ["Se", 0.0379, 0.21, 0.1251], ["W", 0.5398, 0.8774, 0.0642], ["Se", 0.2059, 0.5439, 0.0038], ["Se", 0.2051, 0.5438, 0.1255], ["W", 0.5394, 0.3772, 0.0652], ["Se", 0.2047, 0.0439, 0.0048], ["Se", 0.206, 0.0437, 0.1254], ["W", 0.7057, 0.7103, 0.065], ["Se", 0.3722, 0.3767, 0.0051], ["Se", 0.3716, 0.3773, 0.1254], ["W", 0.8728, 0.0444, 0.0641], ["Se", 0.5392, 0.7095, 0.0047], ["Se", 0.5386, 0.7109, 0.125], ["W", 0.7049, 0.2101, 0.0645], ["Se", 0.3722, 0.8774, 0.0044], ["Se", 0.373, 0.8771, 0.1244], ["W", 0.8727, 0.5452, 0.0653], ["Se", 0.5393, 0.2117, 0.0043], ["Se", 0.5394, 0.2104, 0.1253], ["W", 0.0391, 0.877, 0.0649], ["Se", 0.706, 0.5439, 0.0049], ["Se", 0.7055, 0.544, 0.1257], ["W", 0.0407, 0.3773, 0.0645], ["Se", 0.7058, 0.0442, 0.0038], ["Se", 0.706, 0.0439, 0.1246], ["O", 0.0767, 0.8921, 0.5493], ["B", 0.2785, 0.7297, 0.3398], ["O", 0.2649, 0.0803, 0.5841], ["B", 0.9021, 0.0488, 0.8201], ["B", 0.1577, 0.6378, 0.418], ["O", 0.8919, 0.9268, 0.8153], ["O", 0.8522, 0.1127, 0.6625], ["O", 0.6626, 0.5125, 0.7745], ["B", 0.8431, 0.1017, 0.3844], ["B", 0.6616, 0.878, 0.4203], ["O", 0.9703, 0.2141, 0.4861], ["O", 0.6794, 0.1674, 0.7527], ["O", 0.6584, 0.5321, 0.8765], ["O", 0.6223, 0.0087, 0.3339], ["O", 0.5069, 0.8878, 0.6637], ["O", 0.4667, 0.0795, 0.3096], ["O", 0.7642, 0.2093, 0.4707], ["O", 0.4104, 0.8089, 0.3249], ["B", 0.8296, 0.5631, 0.5953], ["B", 0.9363, 0.4127, 0.5912], ["O", 0.8805, 0.091, 0.8634], ["O", 0.2197, 0.6864, 0.4632], ["O", 0.7147, 0.4263, 0.312], ["O", 0.6095, 0.9835, 0.8067], ["B", 0.8001, 0.5202, 0.3376], ["O", 0.0605, 0.4901, 0.5728], ["B", 0.5173, 0.7665, 0.4856], ["O", 0.2758, 0.0294, 0.5025], ["O", 0.4012, 0.8581, 0.7622], ["B", 0.46, 0.2722, 0.8265], ["O", 0.9039, 0.6879, 0.5796], ["O", 0.0733, 0.3486, 0.8066], ["B", 0.7295, 0.6703, 0.8726], ["O", 0.4995, 0.8033, 0.8914], ["O", 0.5985, 0.3921, 0.4594], ["B", 0.9345, 0.8409, 0.8286], ["B", 0.1006, 0.8874, 0.7646], ["B", 0.0067, 0.9791, 0.6985], ["O", 0.2402, 0.5504, 0.8423], ["O", 0.3581, 0.1426, 0.8287], ["O", 0.5411, 0.272, 0.2587], ["B", 0.8449, 0.1887, 0.8681], ["O", 0.9294, 0.1007, 0.3507], ["O", 0.4375, 0.3579, 0.7979], ["O", 0.7686, 0.0586, 0.5283], ["O", 0.121, 0.3614, 0.2171], ["O", 0.383, 0.984, 0.6215], ["O", 0.7677, 0.2033, 0.8324], ["B", 0.8971, 0.5004, 0.2346], ["O", 0.3107, 0.141, 0.279], ["B", 0.3465, 0.035, 0.8553], ["B", 0.5385, 0.4172, 0.496], ["O", 0.2902, 0.7596, 0.6609], ["B", 0.6848, 0.1179, 0.7978], ["B", 0.4403, 0.1657, 0.2818], ["B", 0.8396, 0.2189, 0.6467], ["O", 0.617, 0.4792, 0.5379], ["O", 0.8867, 0.5557, 0.768], ["O", 0.5651, 0.8226, 0.385], ["B", 0.1895, 0.8291, 0.2827], ["B", 0.2848, 0.3538, 0.5105], ["O", 0.2514, 0.6604, 0.3824], ["O", 0.4131, 0.6618, 0.7027], ["O", 0.1791, 0.7293, 0.3132], ["O", 0.9621, 0.3084, 0.283], ["B", 0.2534, 0.9811, 0.4556], ["B", 0.7905, 0.2447, 0.725], ["O", 0.4651, 0.655, 0.515], ["O", 0.2883, 0.6572, 0.5589], ["O", 0.8256, 0.5682, 0.4481], ["O", 0.7462, 0.3515, 0.4133], ["O", 0.4552, 0.8416, 0.4782], ["O", 0.0173, 0.7767, 0.4256], ["O", 0.6708, 0.7456, 0.8822], ["B", 0.1914, 0.0475, 0.2992], ["B", 0.3148, 0.895, 0.7828], ["O", 0.2367, 0.8395, 0.2373], ["O", 0.8604, 0.7293, 0.8561], ["B", 0.2336, 0.1719, 0.6756], ["B", 0.392, 0.8887, 0.6461], ["O", 0.8161, 0.4661, 0.8485], ["O", 0.4062, 0.3752, 0.4948], ["O", 0.8911, 0.9294, 0.6716], ["O", 0.3559, 0.0432, 0.9036], ["B", 0.0539, 0.8999, 0.4081], ["O", 0.014, 0.4976, 0.2315], ["B", 0.667, 0.4984, 0.6678], ["O", 0.3284, 0.9235, 0.8306], ["B", 0.5307, 0.8789, 0.3478], ["B", 0.7839, 0.2597, 0.4242], ["B", 0.9734, 0.2624, 0.7767], ["B", 0.3141, 0.0529, 0.6244], ["B", 0.1136, 0.4768, 0.8234], ["O", 0.4393, 0.5755, 0.8793], ["O", 0.106, 0.1128, 0.6921], ["O", 0.4559, 0.4266, 0.6026], ["O", 0.8759, 0.6197, 0.3637], ["O", 0.4798, 0.5468, 0.7535], ["B", 0.1574, 0.6231, 0.5668], ["B", 0.5186, 0.873, 0.7811], ["O", 0.1745, 0.0068, 0.4256], ["B", 0.6867, 0.4401, 0.8565], ["B", 0.4042, 0.7609, 0.68], ["O", 0.7728, 0.3857, 0.2327], ["B", 0.0384, 0.7668, 0.5649], ["O", 0.0545, 0.8575, 0.8108], ["O", 0.2612, 0.4509, 0.5293], ["B", 0.9393, 0.6358, 0.4146], ["O", 0.2284, 0.3786, 0.8928], ["B", 0.9104, 0.5174, 0.8132], ["O", 0.899, 0.2834, 0.6044], ["O", 0.842, 0.4539, 0.5979], ["O", 0.701, 0.2135, 0.2919], ["O", 0.9091, 0.6262, 0.2394], ["O", 0.9271, 0.1257, 0.7788], ["B", 0.8469, 0.9993, 0.644], ["O", 0.3, 0.308, 0.6656], ["O", 0.6941, 0.5315, 0.617], ["B", 0.8326, 0.1571, 0.4936], ["B", 0.7724, 0.5397, 0.7478], ["O", 0.0236, 0.5746, 0.4124], ["O", 0.0205, 0.8945, 0.729], ["O", 0.8912, 0.2734, 0.9058], ["B", 0.3028, 0.5018, 0.8721], ["B", 0.481, 0.6626, 0.7437], ["B", 0.5802, 0.4779, 0.583], ["B", 0.7279, 0.44, 0.442], ["O", 0.7914, 0.9531, 0.5994], ["B", 0.0062, 0.038, 0.3496], ["B", 0.8454, 0.0317, 0.5593], ["O", 0.5479, 0.7721, 0.7733], ["O", 0.035, 0.5344, 0.8205], ["B", 0.4275, 0.383, 0.65], ["O", 0.5365, 0.4172, 0.6802], ["B", 0.5265, 0.4734, 0.7754], ["O", 0.221, 0.8971, 0.7527], ["O", 0.7728, 0.5504, 0.6973], ["B", 0.0423, 0.3938, 0.2374], ["O", 0.1464, 0.9128, 0.3016], ["B", 0.2067, 0.0006, 0.5437], ["B", 0.5959, 0.1006, 0.311], ["B", 0.6791, 0.3197, 0.27], ["O", 0.9825, 0.0888, 0.5524], ["O", 0.1316, 0.7271, 0.5691], ["B", 0.3374, 0.5874, 0.5339], ["O", 0.3197, 0.9163, 0.441], ["B", 0.3322, 0.8137, 0.4618], ["O", 0.9762, 0.9309, 0.3791], ["O", 0.5816, 0.3116, 0.8481], ["O", 0.7773, 0.9986, 0.4173], ["O", 0.8364, 0.2173, 0.3886], ["O", 0.1781, 0.226, 0.5078], ["B", 0.0442, 0.1785, 0.5153], ["O", 0.7762, 0.2649, 0.6768], ["O", 0.6361, 0.8052, 0.4626], ["O", 0.3011, 0.1015, 0.6678], ["B", 0.5352, 0.7072, 0.8848], ["O", 0.9196, 0.3086, 0.7427], ["O", 0.1098, 0.0934, 0.3174], ["H", 0.9878, 0.2422, 0.2919], ["H", 0.2394, 0.9127, 0.219], ["H", 0.8611, 0.2662, 0.2859], ["H", 0.8227, 0.6206, 0.2359], ["H", 0.278, 0.3598, 0.9169], ["H", 0.8583, 0.3363, 0.9074], ["H", 0.3465, 0.9632, 0.9193], ["H", 0.5776, 0.8911, 0.8968]]}, "definitions": "The barrier for holes is the channel's valence edge less the insulator's, and that for electrons is the insulator's conduction edge less the channel's. By our own rule, the glass's valence edge passes over one filled level for every 20 anions, which in oxides usually puts it 0.2 to 0.7 eV under the highest, and with nitrogen can put it further. Its conduction edge passes over up to as many empty levels that are spread over fewer than ten atoms.", "run_times": ["r²SCAN and HSE06 on the channel in our DFT code, 2 runs (3 to 12 atoms): 24 to 45 s each on 16 vCPUs (AMD EPYC, Intel Xeon).", "melt, quench and vibrations of the glass with PET-MAD, 6 runs (130 atoms): 1,594 to 1,760 s each on 4 vCPUs (Intel Xeon).", "r²SCAN relaxation of the glass in our DFT code, 6 runs (130 atoms): 505 to 1,236 s each on 16 vCPUs (AMD EPYC, Intel Xeon).", "levels of the glass in our DFT code, once with HSE06 and twice with dielectric-dependent PBE0, 6 runs (130 atoms): 222 to 370 s each on 16 vCPUs (AMD EPYC, Intel Xeon).", "melt and quench of the film with PET-MAD, 16 runs (167 atoms): 1,559 to 3,298 s each on 4 vCPUs (AMD EPYC, Intel Xeon).", "relaxation of the sheet on the film with PET-MAD and D3, 16 runs (203 atoms): 525 to 1,056 s each on 4 vCPUs (AMD EPYC).", "r²SCAN+rVV10 relaxation of the stack in our DFT code, 16 runs (203 atoms): 72 to 227 s each on 16 vCPUs (AMD EPYC, Intel Xeon)."]}